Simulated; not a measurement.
{"formula": "BiSbI6", "space_group": "C2", "property": "relaxed structure and formation energy", "method": {"name": "r²SCAN+rVV10", "program": "dft", "known_error": "On layered crystals in our tests, it missed measured formation enthalpies by 0.08 eV per atom and volumes by 1.9% on average. Its competing phases and elements may have used any of our builds. Put on one zero, their energies agreed within 0.13 meV per atom in nine of ten, but about one magnetic run in fifty ended in another state."}, "notes": ["A learned potential took the relaxation's first steps, and DFT finished it. No distortion of lower symmetry was looked for, except any that an order of spins or orbitals brings, so the crystal may be unstable against one.", "The values with spin–orbit coupling rest on a further run, with no atom moved. All the others leave it out. In our tests on four compounds of Pb, formation energies lay 0.12 eV per atom below measured enthalpies on average without the coupling, and 0.03 below with it.", "The hull is built from a list of measured and predicted phases of these elements, in the same method. Most of those were relaxed by a learned potential and then loosely by DFT, which in a few left the potential's cell as it was.", "Without spin–orbit coupling, which lowers free atoms of Tl, Pb, Bi and Po, the cohesive energy is too high.", "A label such as I1 counts that element's sites, in the structure's order.", "Through its 6 I, Bi shares edges with 3 Sb. Through its 6 I, Sb shares edges with 3 Bi.", "Our list of phases has no other structure of this formula, so none was compared.", "Without spin–orbit coupling, the gap in r²SCAN+rVV10 of a compound of Pb, Bi or Po can be far wider than the real one, as it is in PbTe and Bi₂Te₃.", "With spin–orbit coupling a gap in r²SCAN+rVV10 is usually too narrow, so it needn't be nearer the real one than the gap without."], "structure": {"cell": {"a": 7.478, "b": 12.958, "c": 7.411, "beta": 109.47}, "sites": [["Bi", "2a", 0, 0, 0], ["Sb", "2a", 0, 0.6665, 0], ["I", "4c", 0.2464, 0.8306, 0.2604], ["I", "4c", 0.2444, 0.6667, 0.7459], ["I", "4c", 0.2476, 0.5033, 0.2554]], "relaxed_in": "r²SCAN+rVV10", "before_relaxation": {"source": "a calculated one from the Open Quantum Materials Database", "space_group": "C2", "cell": {"a": 7.712, "b": 13.368, "c": 7.779, "beta": 108.85}, "sites": [["Bi", "2a", 0, 0, 0], ["Sb", "2a", 0, 0.6669, 0], ["I", "4c", 0.2273, 0.8304, 0.2487], ["I", "4c", 0.2423, 0.66, 0.7568], ["I", "4c", 0.2485, 0.51, 0.2434]]}}, "values": {"formation_energy_eV_per_atom": -0.438, "energy_above_hull_meV_per_atom": 2, "cohesive_energy_eV_per_atom": 2.2, "band_gap_eV": 2.27, "gap_is_direct": true, "least_direct_gap_eV": 2.27, "density_g_per_cm3": 5.36, "volume_Å3_per_atom": 42.32, "magnetic_order": "none", "formation_energy_with_spin_orbit_eV_per_atom": -0.391, "band_gap_with_spin_orbit_eV": 1.5, "least_direct_gap_with_spin_orbit_eV": 1.5, "dimensions_of_bonding": 2, "is_polar": true, "nearest_neighbours_Å": {"Sb–I": 3.02, "Bi–I": 3.08}, "neighbours": {"Bi": "6 I (2 at 3.08 and 4 at 3.09 Å) [BiI₆ octahedron]", "Sb": "6 I (2 at 3.02, 2 at 3.03 and 2 at 3.04 Å) [SbI₆ octahedron]", "I1": "1 Sb at 3.04 Å and 1 Bi at 3.09 Å (Sb–I–Bi 90°)", "I2": "1 Sb at 3.03 Å and 1 Bi at 3.08 Å (Sb–I–Bi 90°)", "I3": "1 Sb at 3.02 Å and 1 Bi at 3.09 Å (Sb–I–Bi 90°)"}, "lowest_mixture_of_other_formulas": [{"formula": "BiI3", "space_group": "R-3", "share_of_atoms": 0.5, "formation_energy_eV_per_atom": -0.513, "structure_is_from": "the Materials Project"}, {"formula": "SbI3", "space_group": "R-3", "share_of_atoms": 0.5, "formation_energy_eV_per_atom": -0.367, "structure_is_from": "the Materials Project"}], "energy_above_that_mixture_meV_per_atom": 2}, "notes_on_the_results": {"notes": ["The strongest bonds, judged by their lengths, form layers, and the shortest contact between those is I–I at 4.18 Å.", "The formation energy is relative to rhombohedral Bi, rhombohedral Sb and solid I₂.", "The relaxed crystal is itself among the listed phases, one from OQMD.", "No moments survive from a start with parallel spins.", "The band gap is direct, at the zone-boundary point k = (0, 0, 0.5). Here k is in the reciprocal axes of the conventional cell."]}, "run_times": {"relaxation_and_ground_state": ["The learned potential PET-MAD, first guess at the structure, which DFT may not use (8 atoms): 22 s on 4 vCPUs (AMD EPYC).", "r²SCAN+rVV10 single point, 2 runs (8 atoms, 3×3×3 k-mesh): 10 s and 29 s (spin-polarised) on 4 vCPUs (Intel Xeon).", "r²SCAN+rVV10 relaxation (8 atoms, 3×3×3 k-mesh, 8 steps): 34 s on 4 vCPUs (Intel Xeon).", "r²SCAN+rVV10 relaxation (8 atoms, 5×5×5 k-mesh, 5 steps): 12 s on 16 vCPUs (AMD EPYC).", "r²SCAN+rVV10 single point with band energies, 2 runs (8 atoms, 3×3×3 k-mesh): 21 s (bands at 77 k-points) and 25 s (bands at 66 k-points) on 16 vCPUs (Intel Xeon).", "r²SCAN+rVV10 single point with band energies (8 atoms, 3×3×3 k-mesh, bands at 34 k-points): 32 s on 4 vCPUs (Intel Xeon).", "r²SCAN+rVV10+SOC single point with band energies, 2 runs (8 atoms, 3×3×3 k-mesh): 12 s (bands at 12 k-points) and 12 s (with a search for the band edges over many further k-points) on 16 vCPUs (AMD EPYC).", "Together these used 30 vCPU-minutes."]}}